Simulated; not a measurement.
{"formula": "CaTaGe3", "space_group": "P6_3/mmc", "property": "plasma frequency and Fermi velocity", "method": {"name": "r²SCAN", "program": "The DFT code and BoltzTraP2 26.3.1", "known_error": "In our tests on 28 metals, its plasma frequencies missed the measured ones by 13% in the median and were mostly too high, most of all in the magnets Fe and FeSn, at 1.7 and 2.6 times the measured."}, "notes": ["BoltzTraP2 interpolated the bands from 3703 irreducible k-points. The sums over the Fermi surface are at 300 K, without spin–orbit coupling. The plasma frequency is Drude's, unscreened. All electrons are taken to have one mean free path λ, which isn't calculated. Correlations that make electrons heavier are left out."], "values": {"plasma_frequency_eV": 3.29, "rms_fermi_velocity_1e5_m_per_s": 6.01, "resistivity_times_mean_free_path_1e-16_ohm_m2": 28.5, "lowest_plasma_frequency_eV": 2.99, "highest_plasma_frequency_eV": 3.44, "resistivity_times_mean_free_path_along_best_axis_1e-16_ohm_m2": 27.2, "resistivity_times_mean_free_path_along_worst_axis_1e-16_ohm_m2": 31.8}, "structure": {"cell": {"a": 6.293, "c": 5.908}, "sites": [["Ca", "2c", "1/3", "2/3", 0.25], ["Ta", "2a", 0, 0, 0], ["Ge", "6h", 0.8001, 0.6002, 0.25]], "relaxed_in": "r²SCAN", "starting_structure": "a calculated one from the Alexandria database"}, "ground_state": {"method": "r²SCAN", "program": "dft", "energy_above_hull_meV_per_atom": 81, "magnetic_order": "none"}, "notes_on_the_results": {"notes": ["The plasma frequency is 3.44 eV in the ab plane and 2.99 along c, with a root mean square of 3.29. On their own k-mesh, these sums have 0.23 states per eV and atom at the Fermi level.", "The resistivity times λ is 27.2 × 10⁻¹⁶ Ω m² in the ab plane and 31.8 along c, with a harmonic mean of 28.5."]}, "run_times": {"this_property": ["r²SCAN single point with band energies (10 atoms, 7×7×7 k-mesh, bands at 50 k-points): 16 s on 4 vCPUs (AMD EPYC).", "r²SCAN single point with band energies, 11 runs (10 atoms, 7×7×7 k-mesh): from 8 s (bands at 96 k-points) to 38 s (bands at 1,851 k-points) on 16 vCPUs, summing to 3.6 min.", "BoltzTraP2, band interpolation and Boltzmann transport, 5 runs (10 atoms, 4 bands): from 3 s (50 irreducible k-points) to 15 s (1,360 irreducible k-points) on 4 vCPUs (AMD EPYC), summing to 35 s.", "BoltzTraP2, band interpolation and Boltzmann transport (10 atoms, 4 bands, 3,703 irreducible k-points): 97 s on 32 vCPUs (AMD EPYC).", "Together these used 1.9 vCPU-hours."]}}